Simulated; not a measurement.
{"formula": "Cu3Au3Zn8", "space_group": "P-1", "property": "Bader charges", "method": {"name": "r²SCAN, with Bader's analysis of the density", "program": "our DFT code", "known_error": "In our tests on over 100 crystals, our DFT code's and VASP's mean charges of an element differed by 0.01 e in the median, and by about 0.3 e at most, in perchlorates, where our DFT code's match a calculation with all the electrons."}, "notes": ["Sites are numbered by element in the order of the structure's list, and are given only where an element's atoms differ by 0.05 e or more.", "A Bader charge is not an oxidation state: in a salt it's usually smaller, and in an alloy it also counts how the atoms share the space.", "Our own script averages the atoms' charges, and gives any maximum of the density on a bond between two like atoms of a non-metal or metalloid to those atoms.", "Electrons between the atoms, as in an electride, count as an atom's unless the density has a maximum there.", "The values leave out spin–orbit coupling."], "structure": {"cell": {"a": 4.271, "b": 6.79, "c": 7.576, "alpha": 93.73, "beta": 97.68, "gamma": 104.75}, "sites": [["Cu", "1a", 0, 0, 0], ["Cu", "2i", 0.4045, 0.8538, 0.1795], ["Au", "1g", 0, 0.5, 0.5], ["Au", "2i", 0.2497, 0.74, 0.8364], ["Zn", "2i", 0.0371, 0.0531, 0.6687], ["Zn", "2i", 0.2033, 0.3613, 0.9423], ["Zn", "2i", 0.4209, 0.5064, 0.2881], ["Zn", "2i", 0.4816, 0.8218, 0.5282]], "relaxed_in": "r²SCAN", "starting_structure": "a calculated one from the Alexandria database"}, "values": {"mean_charges_e": {"Cu": -0.01, "Au": -0.66, "Zn": 0.25}, "charges_of_unlike_sites_e": {"Cu1": 0.07, "Cu2": -0.06, "Au1": -0.63, "Au2": -0.68, "Zn1": 0.14, "Zn2": 0.31, "Zn3": 0.34, "Zn4": 0.23}, "mean_basin_volumes_Å3": {"Cu": 12.9, "Au": 21.1, "Zn": 13.4}}, "ground_state": {"method": "r²SCAN", "program": "our DFT code", "energy_above_hull_meV_per_atom": 107, "magnetic_order": "none"}, "run_times": {"this_property": ["Our DFT code, r²SCAN single point with Bader charges (14 atoms, 480 k-points): 70 s on 16 vCPUs (Intel Xeon)."]}}